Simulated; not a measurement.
{"formula": "ZnSeO3", "space_group": "P2_1/c", "property": "band gap under pressure", "method": {"name": "r²SCAN, from cells of slightly less and more volume with the shape and atoms relaxed, at 0 K", "program": "dft", "known_error": "In our tests of r²SCAN on nine mostly stiff crystals without moments, the gap's dE/d ln V was on average 1.0 eV from the measured one and its dE/dP 7 meV per GPa, though a soft crystal's error per GPa can be many times that."}, "notes": ["The remaining notes are on the crystal's structure and ground state.", "The gap in r²SCAN is typically 20 to 30% too narrow, by our tests."], "caution": "Some of these results are doubtful; see the notes after them.", "structure": {"cell": {"a": 5.157, "b": 9.843, "c": 5.875, "beta": 107.19}, "sites": [["Zn", "4e", 0.2222, 0.1845, 0.3388], ["Se", "4e", 0.2943, 0.604, 0.6379], ["O", "4e", 0.0128, 0.7031, 0.5219], ["O", "4e", 0.2048, 0.5139, 0.8459], ["O", "4e", 0.4809, 0.2195, 0.6885]], "relaxed_in": "r²SCAN", "starting_structure": "a guess, made by putting other elements into another crystal's structure, and relaxing or resizing it with learned potentials"}, "values": {"gap_slope_with_pressure_meV_per_GPa": -21.2, "gap_slope_with_log_volume_eV": 0.97, "least_direct_gap_slope_with_log_volume_eV": 1.14, "hydrostatic_bulk_modulus_GPa": 45.6}, "ground_state": {"method": "r²SCAN", "program": "dft", "energy_above_hull_meV_per_atom": 17, "band_gap_eV": 4.28, "magnetic_order": "none"}, "notes_on_the_results": {"notes": ["With 2% less and more volume (steps of 0.02 in ln V), and the shape and atoms relaxed, the pressure changes by +0.93 and −0.89 GPa, which is a bulk modulus of 45.6 GPa. Each 1% of volume changes a by 0.43%, b by 0.30% and c by 0.43%, and the angles too.", "The r²SCAN gap changes by −22 meV when squeezed and by +17 meV when stretched, so dE/d ln V is 0.97 eV and dE/dP is −21.2 meV per GPa.", "The least direct gap changes by −23 meV when squeezed and by +22 meV when stretched, so its dE/d ln V is 1.14 eV and its dE/dP is −24.9 meV per GPa.", "A slope of under 1 eV in the volume is within the method's error, so even its sign is unsure.", "The remaining notes are on the crystal's structure and ground state.", "The crystal's relaxation moved far from the starting structure.", "The crystal lies 17 meV per atom above another structure of this formula, a measured one (COD 9017370) in space group Pbca."]}, "run_times": {"this_property": ["r²SCAN relaxation in a fixed cell, 9 runs (20 atoms, 144 k-points): from 22 s (1 step) to 49 s (5 steps) on 16 vCPUs, summing to 5.8 min.", "r²SCAN single point with band energies, 3 runs (20 atoms, 40 k-points, bands at 85 k-points): 11 to 18 s each on 16 vCPUs, summing to 44 s.", "Together these used 1.8 vCPU-hours."]}}